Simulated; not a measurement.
{"formula": "LuCo3", "space_group": "R-3m", "property": "relaxed structure and ground state", "method": {"name": "rVV10", "program": "VASP 6.6.1", "in_general": "The crystal is relaxed with density functional theory in VASP, a plane-wave PAW code, using rVV10, a nonlocal van der Waals functional, with spin. DFT starts from a learned potential's guess (PET-MAD or PET-OMat) where that lies near the starting structure, and from the starting structure too where the guess goes far. A few collinear magnetic orders are tried wherever a moment survives, and the relaxation keeps the starting symmetry unless such an order lowers it. All this is at 0 K, for perfectly ordered crystals, without zero-point energy, spin–orbit coupling or a Hubbard U. VASP gives the energies, forces and stresses, and our own optimiser moves the atoms and the cell, with the stress corrected for the finite cutoff.", "caveats": ["This functional's exchange is a GGA's, which makes a magnetic insulator's gap far too narrow, or closes it. In our test rev-vdW-DF2 gave NiCl₂ 1.0 eV, where HSE06 gave 4.2."]}, "notes": ["This functional's exchange is a GGA's, which makes a magnetic insulator's gap far too narrow, or closes it. In our test rev-vdW-DF2 gave NiCl₂ 1.0 eV, where HSE06 gave 4.2."], "structure": {"cell": {"a": 4.945, "c": 24.176}, "sites": [["Lu", "3a", 0, 0, 0], ["Lu", "6c", 0, 0, 0.1401], ["Co", "3b", 0, 0, 0.5], ["Co", "6c", 0, 0, 0.3348], ["Co", "18h", 0.1649, 0.8351, 0.2512]], "relaxed_in": "rVV10", "starting_structure": "a calculated one from the Materials Project", "before_relaxation": {"space_group": "R-3m", "cell": {"a": 4.92, "c": 24.166}, "sites": [["Lu", "3a", 0, 0, 0], ["Lu", "6c", 0, 0, 0.1397], ["Co", "3b", 0, 0, 0.5], ["Co", "6c", 0, 0, 0.3346], ["Co", "18h", 0.1652, 0.8348, 0.2514]]}}, "values": {"volume_Å3_per_atom": 14.22, "density_g_per_cm3": 10.27, "formation_energy_eV_per_atom": -0.228, "band_gap_eV": 0.0, "magnetic_order": "ferromagnetic", "net_spin_moment_μB_per_formula_unit": 3.62, "largest_atomic_spin_moment_μB": 1.51}, "notes_on_the_results": {"notes": ["Relaxed LuCo₃: space group R-3m, 12 atoms in the primitive cell, 14.22 Å³ per atom, 10.27 g/cm³", "Neighbours: Lu1 has 18 Co (6 at 2.86 and 12 at 3.17 Å) and 2 Lu at 3.39 Å. Lu2 has 12 Co (6 at 2.84, 3 at 2.93 and 3 at 3.03 Å) and 4 Lu (3 at 3.13 and 1 at 3.39 Å). Co1 has 6 Co at 2.50 Å and 6 Lu at 2.93 Å [icosahedron]. Co2 has 9 Co (3 at 2.43, 3 at 2.47 and 3 at 2.86 Å) and 3 Lu at 2.86 Å. Co3 has 7 Co at 2.43 to 2.50 Å and 5 Lu (2 at 2.84, 1 at 3.03 and 2 at 3.17 Å) [icosahedron].", "Formation energy: −0.228 eV per atom, from hcp Lu (space group P6_3/mmc) and ferromagnetic hcp Co (space group P6_3/mmc).", "Magnetism: ferromagnetic, with a net moment of 3.62 μB per formula unit (μ₀M = 0.741 T). The moments within atomic spheres, whose radii are about 0.4 of each atom's shortest bond and so grow with it, are Lu1 −0.13, Lu2 −0.16, Co1 1.29, Co2 1.51, Co3 1.35 μB.", "This is the lowest state found from 12 collinear starts. On the structure relaxed from parallel spins, rougher runs with fewer k-points give the states these energies in meV per Co, by the share of Co2–Co3 pairs that are opposed: parallel, 0; none at 2.42 Å and all at 2.47 Å (0.8 to 1.3 μB on Co), +42; none at 2.42 Å and all at 2.47 Å (0.9 to 1.3 μB on Co), +42; all at 2.42 Å and all at 2.47 Å (0.6 to 1.1 μB on Co), +66. With each relaxed and with the full k-points, the best other state lies 38 meV per Co higher. The list leaves out the state without moments, which lies at +77.", "Band gap (rVV10): none, so it is a metal. The density of states at the Fermi level, averaged over about 0.1 eV, is 1.28 per eV per atom. Its spin polarisation is 73%, in favour of the minority spin."]}, "run_times": {"this_calculation": ["VASP, rVV10 single point, 12 runs (12 atoms): from 2.4 min (32 k-points, spin-polarised, light settings) to 89 min (196 k-points, spin-polarised, light settings) on 16 vCPUs (AMD EPYC), summing to 6.6 h.", "VASP, rVV10 single point, 4 runs (24 atoms, spin-polarised): from 18 min to 2.0 h (both of those: 98 k-points, light settings) on 32 vCPUs (AMD EPYC), summing to 4.4 h.", "The learned potential PET-OMat, finite-difference Hessian to precondition DFT's relaxation, 6 runs: from 10 s (12 atoms) to 15 s (24 atoms) on 4 vCPUs (AMD EPYC), summing to 74 s.", "VASP, rVV10 relaxation, 5 runs (12 atoms, spin-polarised): from 15 min (108 k-points, 4 steps) to 2.7 h (108 k-points, 8 steps) on 16 vCPUs (AMD EPYC), summing to 5.4 h.", "VASP, rVV10 relaxation (24 atoms, 100 k-points, spin-polarised, 4 steps): 44 min on 32 vCPUs (AMD EPYC).", "VASP, rVV10 single point with band energies (12 atoms, 256 k-points, bands at 88 k-points, spin-polarised): 19 min on 16 vCPUs (Intel Xeon).", "Together these used 362 vCPU-hours."]}}